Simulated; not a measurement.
{"material": "amorphous Sn₄₀Ga₃₆Al₂₄ oxide", "nominal_atomic_percent": {"Al": 8.89, "Ga": 13.33, "O": 62.96, "Sn": 14.81}, "how_its_cells_were_made": "The learned potential PET-MAD-S 1.6 cooled 6 melts of about 99 atoms (starting temperature 3500 to 3900 K) at 77 to 85 K/ps, with its pressure corrected to DFT's, to 45% of their starting temperature, and then to 300 K in a few ps. VASP, in r²SCAN+rVV10 without spin, then relaxed each glass's atoms and volume at 0 K. Springs kept the hot anions from pairing. So fast a quench leaves more disorder than a real glass has, and the composition may really crystallise or unmix.", "cell": "Number 3 of 6. One cell's values scatter about the glass's.", "atoms_in_the_cell": {"Al": 9, "Ga": 13, "O": 61, "Sn": 14}, "structure": {"method": "A learned potential's quench, last relaxed in r²SCAN+rVV10 by our DFT code.", "cubic_cell_side_angstrom": 10.459, "positions_angstrom": {"Al": [[3.19, 8.17, 4.51], [2.59, 3.82, 2.43], [2.52, 9.59, 9.79], [1.91, 2.06, 0.21], [5.18, 9.09, 1.63], [6.03, 0.81, 3.79], [1.83, 8.36, 7.36], [7.03, 4.33, 9.77], [5.06, 9.09, 6.65]], "Ga": [[10.45, 1.1, 2.66], [9.02, 4.9, 1.21], [5.04, 6.15, 2.68], [1.22, 4.92, 10.27], [0.3, 0.77, 7.74], [6.22, 8.09, 4.4], [1.15, 3.65, 7.8], [8.17, 2.56, 3.51], [3.51, 1.15, 8.02], [6.43, 6.11, 7.13], [3.63, 5.3, 6.25], [4.09, 3.9, 9.04], [9.88, 6.48, 7.43]], "O": [[0.19, 2.47, 6.83], [5.38, 4.82, 6.03], [5.52, 7.43, 6.1], [8.19, 6.25, 6.47], [2.78, 9.93, 3.9], [9.88, 10.24, 6.52], [2.34, 2.45, 3.83], [8.88, 1.44, 1.8], [9.51, 6.81, 3.54], [10.01, 2.16, 4.05], [3.02, 0.86, 9.78], [2.9, 6.46, 5.09], [1.44, 0.88, 1.6], [2.47, 1.24, 6.54], [3.46, 9.15, 0.95], [7.72, 0.82, 4.3], [10.17, 4.99, 5.45], [2.79, 5.72, 0.28], [6.89, 9.22, 7.34], [4.55, 7.9, 3.36], [4.66, 2.63, 7.84], [1.35, 4.7, 3.47], [1.06, 9.05, 0.32], [5.39, 3.94, 10.37], [7.65, 3.55, 5.12], [5.07, 0.37, 2.3], [2.33, 3.32, 9.23], [3.23, 8.79, 6.22], [6.76, 8.9, 2.63], [8.73, 8.24, 0.99], [10.37, 9.72, 3.01], [3.75, 5.49, 8.15], [2.22, 4.09, 6.33], [7.49, 5.66, 0.45], [5.28, 7.15, 1.0], [1.85, 7.74, 3.26], [0.63, 7.44, 6.17], [4.1, 4.68, 2.75], [0.17, 4.94, 8.6], [0.33, 1.68, 9.52], [7.2, 1.41, 7.2], [8.55, 3.56, 10.36], [6.61, 1.6, 10.21], [5.91, 6.79, 8.86], [6.12, 9.28, 10.39], [8.03, 8.61, 4.88], [1.52, 9.91, 8.23], [0.8, 7.36, 8.53], [8.69, 4.29, 2.87], [5.49, 9.87, 5.02], [8.61, 0.03, 9.24], [6.67, 6.32, 3.69], [3.4, 2.63, 1.24], [3.22, 8.27, 8.82], [6.91, 4.36, 8.03], [5.14, 1.94, 4.98], [6.45, 2.42, 2.77], [8.68, 7.33, 8.93], [10.41, 6.0, 0.71], [1.15, 3.53, 1.09], [4.78, 10.31, 7.93]], "Sn": [[6.61, 0.11, 8.83], [3.36, 1.09, 4.83], [0.85, 3.33, 4.98], [8.92, 1.62, 10.32], [8.03, 10.29, 6.04], [1.84, 9.41, 2.17], [10.21, 7.75, 10.14], [0.9, 6.41, 4.43], [8.72, 8.6, 2.99], [8.29, 5.42, 4.58], [7.14, 7.54, 10.3], [6.23, 3.04, 6.51], [4.07, 6.8, 9.76], [5.3, 2.19, 1.2]]}}, "density": {"method": "The volume that VASP's r²SCAN+rVV10 gave after the learned potential's quench.", "known_error": "It was 4% from the measured density (root mean square) in 45 oxide glasses and dense films.", "g_per_cm3": 5.5}, "thermal_conductivity": {"method": "Calculated by the harmonic theory of Allen and Feldman, in r²SCAN+rVV10 without spin, by our plane-wave PAW DFT code. That relaxed the cell's atoms again at its volume, to 0.003 eV/Å, and found its force constants by perturbation theory, at 500 eV and Γ. They were interpolated to 4×4×4 wavevectors, with the long-ranged forces of the Born charges. A mode's diffusivity sums its couplings to the others by the heat flux, and we gave that sum's delta function a Gaussian's standard deviation of 1.3 meV, which is four spacings of the lower half of the modes. The modes have Bose–Einstein statistics, and the structure is frozen at every temperature. Anharmonicity, the long free paths of sound waves, any electrons' heat and a film's interfaces are left out.", "known_error": "It usually reads low, and it failed its check on films. For about 55 bulk oxide glasses at room temperature, it gave a median 0.8 of the measured value, and 0.65 to 1.1 for eight in ten. About a quarter of those were measured as diffusivities, which we multiplied by our own heat capacities. For 19 oxide and nitride films the median was 0.8 too, but that range was 0.5 to 1.6, and it predicted the changes between one laboratory's films no better than assuming none. In–Zn and In–Ga–Zn oxides read 0.45 to 0.75, and no oxide of Hf or Zr could be checked. Other temperatures are nearly unchecked, and the cold values can be much lower still, as Si₃N₄'s was at 100 K.", "at_300_k_w_per_m_k": 0.862, "along_x_y_and_z_at_300_k_w_per_m_k": [0.82, 0.86, 0.908], "by_temperature_w_per_m_k": {"100 K": 0.427, "150 K": 0.592, "200 K": 0.712, "250 K": 0.799, "300 K": 0.862, "400 K": 0.942, "500 K": 0.988, "600 K": 1.01}}, "dielectric_response": {"method": "Perturbation theory in r²SCAN+rVV10 by our DFT code, on a shifted 2×2×2 mesh, with the ions' part from the harmonic modes at Γ. One soft mode can dominate that part in a cell.", "known_error": "These weren't themselves checked against measurements. In 356 oxide cells both constants were a median 2% above those of a method in VASP, whose static constant erred by about 25% against measured oxides. That one was 1.6 to 1.8 times too high for five of nine films with much La or Zr, and only 0.4 to 0.6 of the four highest measured constants, those of Nb₂O₅, SrTa₂O₆, LaLuO₃ and a bismuth borate.", "electronic_dielectric_constant": 3.72, "static_dielectric_constant": 13.2, "mean_born_charges_e": {"Al": 3.01, "Ga": 3.01, "O": -2.0, "Sn": 3.98}}, "run_times": ["r²SCAN+rVV10 relaxation, perturbation theory with a field and Allen–Feldman sums in our DFT code (97 atoms): 445 s on 16 vCPUs (AMD EPYC)."]}